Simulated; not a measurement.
{"formula": "Sc2MgZr5", "space_group": "Amm2", "property": "magnetic ordering temperature, exchange couplings and magnons", "method": {"name": "r²SCAN linear response, with a classical Monte Carlo", "program": "The DFT code and UppASD 6.0.2"}, "notes": ["The spins are turned slightly, with all the electrons free to relax, and the energy is mapped on E = −Σ J e·e over pairs of unit vectors, so a positive J favours parallel spins.", "The Curie–Weiss temperature is much rougher than an ordering temperature, and can have the wrong sign where couplings compete.", "A coupling's neighbours are the number of such pairs that an atom of its first site has, on average.", "An element's sites are numbered as they come in the structure."], "caution": "Some of these results are doubtful; see the notes after them.", "values": {"curie_temperature_K": 20, "mean_field_temperature_K": 30, "curie_weiss_temperature_K": 30, "model_keeps_the_order": true, "magnon_bandwidth_meV": 57, "mean_spins_with_what_they_induce_μB": {"Zr3": 0.51}, "chief_couplings": [{"pair": "Zr3–Zr3", "distance_Å": 3.24, "neighbours": 1, "J_meV": 3.38}, {"pair": "Zr3–Zr3", "distance_Å": 3.24, "neighbours": 1, "J_meV": -1.78}, {"pair": "Zr3–Zr3", "distance_Å": 6.07, "neighbours": 2, "J_meV": 0.16}, {"pair": "Zr3–Zr3", "distance_Å": 6.07, "neighbours": 2, "J_meV": -0.16}, {"pair": "Zr3–Zr3", "distance_Å": 6.47, "neighbours": 2, "J_meV": 0.63}, {"pair": "Zr3–Zr3", "distance_Å": 6.51, "neighbours": 2, "J_meV": 0.24}, {"pair": "Zr3–Zr3", "distance_Å": 6.51, "neighbours": 2, "J_meV": 0.12}, {"pair": "Zr3–Zr3", "distance_Å": 7.63, "neighbours": 4, "J_meV": 0.5}, {"pair": "Zr3–Zr3", "distance_Å": 8.29, "neighbours": 4, "J_meV": 0.25}, {"pair": "Zr3–Zr3", "distance_Å": 8.29, "neighbours": 4, "J_meV": -0.22}, {"pair": "Zr3–Zr3", "distance_Å": 9.71, "neighbours": 1, "J_meV": 1.2}, {"pair": "Zr3–Zr3", "distance_Å": 9.71, "neighbours": 1, "J_meV": 0.04}]}, "structure": {"cell": {"a": 5.137, "b": 6.471, "c": 11.29}, "sites": [["Sc", "2a", 0, 0, 0], ["Sc", "2b", 0.5, 0, 0.3347], ["Mg", "2a", 0, 0, 0.4995], ["Zr", "2b", 0.5, 0, 0.8339], ["Zr", "4d", 0, 0.2434, 0.7529], ["Zr", "4e", 0.5, 0.2495, 0.0869]], "relaxed_in": "r²SCAN", "starting_structure": "a calculated one from the Open Quantum Materials Database"}, "ground_state": {"method": "r²SCAN", "program": "dft", "energy_above_hull_meV_per_atom": 83, "magnetic_order": "ferromagnetic", "kind_of_order_is_decided_in_this_method": false}, "notes_on_the_results": {"notes": ["No d or f shell in it has a moment of over 0.25 μB, so the model takes the atoms with the largest moments for its spins. Such moments needn't act as rigid spins, so its temperatures may be far off.", "In this calculation it is a metal. The moments on Sc1 (0.10 μB), Sc2 (0.14 μB) and Zr2 (0.11 μB) count as induced, and not as spins. Induced moments are by Hirshfeld's partitioning.", "All of one atom's couplings add up to: Zr3 +7.66 meV. The model fades them out between 12 and 24 Å, and each sum is of the faded ones, though the chief couplings are given whole.", "In the model this order is stable against every small turn, so no spiral, canting or other order lies lower.", "Moments this small change their size as they turn, which the model leaves out, so the temperatures may be wrong by a factor of two or more. Couplings that oppose this order cancel 41% of those that favour it. The Monte Carlo's figure is sensitive to errors in that share.", "The magnons are from linear spin-wave theory without anisotropy, and the stiffness D of ħω = Dq² is 262 meV Å², the geometric mean of three principal values that run from 190 to 310. That is an exchange stiffness A of 0.57 pJ/m. But the long waves depend too much on distant couplings for that to be given as a value. The higher magnons would be broadened by the electrons' spin flips. The model holds these small moments at a fixed size, so its magnons may be far off.", "The response is on a k-mesh of 512 points, with a smearing of 0.1 eV.", "A metal's distant couplings converge slowly. In our test on 142 metals of up to 16 atoms, by the force theorem, a k-mesh 1.5 times as fine, with the couplings faded out by 36 Å, changed the mean-field temperature by a median 1%. It changed those stiffnesses and magnon speeds that we would give as values by a median 3%, and one in ten by over 14%, and it reversed the order's stability against small turns in 9 of the metals.", "The remaining notes are on the crystal's structure and ground state.", "The magnetic order is undecided, since the lowest states are too close to rank with confidence. DFT often gives a metal weak moments that the real one lacks, so this one's may not be real."]}, "run_times": {"this_property": ["r²SCAN single point (8 atoms, 96 k-points, spin-polarised, light settings): 26 s on 4 vCPUs (Intel Xeon).", "r²SCAN single point with exchange couplings (8 atoms, 512 k-points, spin-polarised): 35 min on 16 vCPUs (Intel Xeon).", "UppASD, classical Heisenberg Monte Carlo temperature scan with the model's ground state and spin waves (2 spins and 634 couplings per cell, supercells of some thousands of spins): 4.0 min on 2 vCPUs (AMD EPYC).", "Together these used 9.5 vCPU-hours."]}}